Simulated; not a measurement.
{"formula": "PrMg2Cu9", "space_group": "P6_3/mmc", "property": "plasma frequency and Fermi velocity", "method": {"name": "r²SCAN", "program": "Our DFT code and BoltzTraP2 26.3.1", "known_error": "In our tests on 28 metals, its plasma frequencies missed the measured ones by 13% in the median and were mostly too high, most of all in the magnets Fe and FeSn, at 1.7 and 2.6 times the measured."}, "notes": ["BoltzTraP2 interpolated the bands from 2187 irreducible k-points. The sums over the Fermi surface are at 300 K, without spin–orbit coupling. The plasma frequency is Drude's, unscreened. All electrons are taken to have one mean free path λ, which isn't calculated. Correlations that make electrons heavier are left out.", "The remaining notes are on the crystal's structure and ground state.", "Pr is calculated as trivalent, with its 4f electrons held in the core, so their moment and levels are left out. Its PAW file is pslibrary's, regenerated with an added f projector that was set by agreement with VASP."], "structure": {"cell": {"a": 5.024, "c": 16.037}, "sites": [["Pr", "2c", "1/3", "2/3", 0.25], ["Mg", "4f", "1/3", "2/3", 0.0308], ["Cu", "2a", 0, 0, 0], ["Cu", "2b", 0, 0, 0.25], ["Cu", "2d", "1/3", "2/3", 0.75], ["Cu", "12k", 0.1678, 0.3356, 0.6223]], "relaxed_in": "r²SCAN", "starting_structure": "a calculated one from the Materials Project"}, "values": {"plasma_frequency_eV": 3.9, "rms_fermi_velocity_1e5_m_per_s": 4.53, "resistivity_times_mean_free_path_1e-16_ohm_m2": 16.0, "lowest_plasma_frequency_eV": 3.28, "highest_plasma_frequency_eV": 4.91, "resistivity_times_mean_free_path_along_best_axis_1e-16_ohm_m2": 10.5, "resistivity_times_mean_free_path_along_worst_axis_1e-16_ohm_m2": 21.8}, "ground_state": {"method": "r²SCAN", "program": "our DFT code", "energy_above_hull_meV_per_atom": 0, "magnetic_order_without_4f_moments": "none"}, "notes_on_the_results": {"notes": ["The plasma frequency is 3.28 eV in the ab plane and 4.91 along c, with a root mean square of 3.90. On their own k-mesh, these sums have 0.42 states per eV and atom at the Fermi level.", "The resistivity times λ is 21.8 × 10⁻¹⁶ Ω m² in the ab plane and 10.5 along c, with a harmonic mean of 16.0."]}, "run_times": {"this_property": ["Our DFT code, r²SCAN single point with band energies, 18 runs (24 atoms, 192 k-points): from 14 s (bands at 24 k-points) to 94 s (bands at 364 k-points) on 16 vCPUs, summing to 18 min.", "BoltzTraP2, band interpolation and Boltzmann transport, 6 runs (24 atoms): from 3 s (11 bands, 24 irreducible k-points) to 44 s (12 bands, 2,187 irreducible k-points) on 4 vCPUs (AMD EPYC), summing to 73 s.", "Together these used 4.9 vCPU-hours."]}}